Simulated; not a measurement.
{"material": "amorphous Sn₇₀Ge₃₀ oxide", "nominal_atomic_percent": {"Ge": 10.0, "O": 66.67, "Sn": 23.33}, "how_its_cells_were_made": "The learned potential PET-MAD-S 1.6 cooled 6 melts of about 100 atoms (starting temperature 3400 to 3600 K) at 75 to 80 K/ps, with its pressure corrected to DFT's, to 45% of their starting temperature, and then to 300 K in a few ps. VASP, in r²SCAN+rVV10 without spin, then relaxed each glass's atoms and volume at 0 K. Springs kept the hot anions from pairing. So fast a quench leaves more disorder than a real glass has, and the composition may really crystallise or unmix.", "cell": "Number 3 of 6. One cell's values scatter about the glass's.", "atoms_in_the_cell": {"Ge": 10, "O": 68, "Sn": 24}, "structure": {"method": "A learned potential's quench, last relaxed in r²SCAN+rVV10 by our DFT code.", "cubic_cell_side_angstrom": 11.117, "positions_angstrom": {"Ge": [[5.02, 5.69, 9.43], [10.37, 1.88, 8.62], [9.76, 2.11, 0.65], [2.25, 6.87, 4.51], [3.48, 9.72, 0.78], [3.13, 2.93, 4.2], [6.83, 9.05, 7.92], [7.07, 3.89, 0.06], [6.63, 4.78, 6.69], [1.85, 10.11, 4.4]], "O": [[9.31, 9.31, 6.11], [1.04, 10.56, 2.94], [4.33, 4.09, 9.79], [3.39, 0.07, 1.86], [8.22, 8.01, 8.23], [10.46, 5.99, 1.78], [6.14, 0.42, 10.23], [5.58, 6.51, 2.63], [0.69, 2.82, 8.74], [6.66, 0.38, 4.93], [8.03, 4.97, 3.51], [2.66, 2.19, 0.08], [11.04, 0.28, 8.19], [4.39, 6.31, 7.86], [8.81, 3.87, 0.44], [10.89, 0.74, 1.29], [0.07, 3.16, 0.62], [6.03, 9.29, 3.66], [3.19, 10.35, 10.32], [10.68, 3.6, 6.24], [6.7, 5.49, 8.35], [1.68, 6.03, 5.97], [6.34, 2.73, 3.99], [7.99, 7.32, 1.54], [9.28, 6.54, 10.31], [5.17, 9.26, 1.14], [10.06, 8.47, 3.68], [8.87, 10.91, 3.7], [0.45, 9.05, 7.24], [5.79, 1.07, 7.68], [10.54, 6.62, 7.43], [8.28, 1.53, 1.35], [4.05, 4.19, 3.46], [7.44, 3.24, 6.24], [1.9, 6.25, 2.97], [2.99, 1.29, 8.42], [5.95, 5.54, 5.19], [4.57, 6.98, 10.56], [5.43, 9.21, 8.86], [10.12, 9.42, 9.92], [6.96, 3.06, 9.67], [10.24, 6.06, 4.68], [2.23, 4.66, 8.21], [1.33, 0.15, 5.55], [3.52, 9.73, 4.27], [8.66, 10.02, 1.19], [2.6, 3.54, 5.72], [1.84, 2.31, 3.23], [3.88, 6.95, 5.11], [4.15, 1.45, 4.7], [6.23, 0.49, 2.25], [3.41, 10.01, 7.38], [6.56, 5.55, 10.8], [6.39, 8.88, 6.22], [1.33, 8.39, 4.79], [7.76, 7.63, 4.43], [9.33, 2.55, 3.95], [6.17, 3.53, 1.48], [7.13, 8.7, 10.73], [2.57, 8.42, 1.42], [8.31, 5.51, 6.49], [10.86, 8.59, 1.15], [7.91, 10.52, 8.16], [1.09, 5.93, 10.88], [5.06, 3.76, 6.8], [8.93, 1.86, 7.66], [9.44, 1.48, 10.11], [10.03, 4.54, 8.99]], "Sn": [[9.81, 9.67, 8.06], [10.45, 4.99, 11.08], [1.69, 1.38, 1.54], [9.16, 4.14, 5.11], [7.44, 1.33, 8.9], [6.0, 4.54, 3.19], [1.66, 10.78, 7.43], [9.07, 6.69, 3.12], [1.1, 7.09, 1.35], [3.47, 5.12, 6.61], [5.73, 7.47, 4.5], [6.79, 10.48, 0.66], [9.1, 8.33, 0.06], [10.28, 10.11, 2.42], [6.06, 7.28, 0.75], [5.81, 2.02, 5.89], [4.85, 10.97, 3.53], [0.38, 4.78, 7.51], [10.65, 7.8, 5.71], [7.8, 1.52, 3.29], [4.44, 10.94, 8.83], [2.68, 3.02, 9.42], [8.75, 6.07, 8.41], [7.76, 9.65, 4.83]]}}, "density": {"method": "The volume that VASP's r²SCAN+rVV10 gave after the learned potential's quench.", "known_error": "It was 4% from the measured density (root mean square) in 45 oxide glasses and dense films.", "g_per_cm3": 5.64}, "thermal_conductivity": {"method": "Calculated by the harmonic theory of Allen and Feldman, in r²SCAN+rVV10 without spin, by our plane-wave PAW DFT code. That relaxed the cell's atoms again at its volume, to 0.003 eV/Å, and found its force constants by perturbation theory, at 500 eV and Γ. They were interpolated to 4×4×4 wavevectors, with the long-ranged forces of the Born charges. A mode's diffusivity sums its couplings to the others by the heat flux, and we gave that sum's delta function a Gaussian's standard deviation of 1.1 meV, which is four spacings of the lower half of the modes. The modes have Bose–Einstein statistics, and the structure is frozen at every temperature. Anharmonicity, the long free paths of sound waves, any electrons' heat and a film's interfaces are left out.", "known_error": "It usually reads low, and it failed its check on films. For about 55 bulk oxide glasses at room temperature, it gave a median 0.8 of the measured value, and 0.65 to 1.1 for eight in ten. About a quarter of those were measured as diffusivities, which we multiplied by our own heat capacities. For 19 oxide and nitride films the median was 0.8 too, but that range was 0.5 to 1.6, and it predicted the changes between one laboratory's films no better than assuming none. In–Zn and In–Ga–Zn oxides read 0.45 to 0.75, and no oxide of Hf or Zr could be checked. Other temperatures are nearly unchecked, and the cold values can be much lower still, as Si₃N₄'s was at 100 K.", "at_300_k_w_per_m_k": 0.655, "along_x_y_and_z_at_300_k_w_per_m_k": [0.642, 0.675, 0.649], "by_temperature_w_per_m_k": {"100 K": 0.378, "150 K": 0.491, "200 K": 0.566, "250 K": 0.619, "300 K": 0.655, "400 K": 0.701, "500 K": 0.727, "600 K": 0.743}}, "dielectric_response": {"method": "Perturbation theory in r²SCAN+rVV10 by our DFT code, on a shifted 2×2×2 mesh, with the ions' part from the harmonic modes at Γ. One soft mode can dominate that part in a cell.", "known_error": "These weren't themselves checked against measurements. In 356 oxide cells both constants were a median 2% above those of a method in VASP, whose static constant erred by about 25% against measured oxides. That one was 1.6 to 1.8 times too high for five of nine films with much La or Zr, and only 0.4 to 0.6 of the four highest measured constants, those of Nb₂O₅, SrTa₂O₆, LaLuO₃ and a bismuth borate.", "electronic_dielectric_constant": 3.81, "static_dielectric_constant": 13.8, "mean_born_charges_e": {"Ge": 3.5, "O": -1.95, "Sn": 4.06}}, "run_times": ["r²SCAN+rVV10 relaxation, perturbation theory with a field and Allen–Feldman sums in our DFT code (102 atoms): 661 s on 16 vCPUs (AMD EPYC)."]}